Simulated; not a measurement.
{"formula": "MoO3", "space_group": "Pc", "property": "refractive index and optical absorption", "method": {"name": "r²SCAN+rVV10 by independent particles, moved to HSE06's gap, without excitons, local fields, phonons or spin–orbit coupling", "program": "dft", "known_error": "In our tests on 54 crystals with direct gaps over 1.2 eV, it missed the refractive index measured below the gap by 3% on average, while Abbe numbers were about a quarter too high, and absorption near the edge was often only half the measured."}, "notes": ["Local fields would lower the index and the absorption most for light polarised perpendicular to its layers. In our tests on four layered semiconductors, that index less the one within the layers was 0.2 to 0.6 too high, so a large birefringence may be half the real one, and a small one many times too small or of the wrong sign.", "The onsets share the error of HSE06's gap. In our tests on 25 oxides of early transition metals to which it gave 2 to 4 eV, HSE06 missed the measured gap, mostly an edge of absorption, by 0.4 eV on average, and was usually too wide.", "The remaining notes are on the crystal's structure and ground state.", "The gap in r²SCAN+rVV10 is typically 20 to 30% too narrow, by our tests."], "caution": "The crystal's structure or ground state is in some doubt; see the notes after the results.", "values": {"refractive_index_at_long_wavelengths": 2.42, "electronic_permittivity": 5.86, "refractive_index_at_589_nm": 2.56, "refractive_index_at_589_nm_by_polarisation": {"at 4° from a": 2.3, "nearly perpendicular to the ab plane": 2.62, "along b": 2.72}, "birefringence_at_long_wavelengths": 0.339, "birefringence_at_589_nm": 0.422, "abbe_number": null, "onset_of_direct_absorption_at_1_per_μm_eV": 3.38, "onset_above_band_gap_eV": 0.99, "onset_of_direct_absorption_at_10_per_μm_eV": 3.96, "direct_absorption_at_589_nm_per_μm": 0, "efficiency_of_an_ideal_solar_cell_0.5_μm_thick_by_direct_absorption_percent": 3.6}, "measured": ["Measured on MoO3 (Pnma): electronic permittivity 5 (300 K, average over directions).", "Measured on MoO3 (Pnma): electronic permittivity 5.7.", "Measured on MoO3 (Pnma): electronic permittivity 5.31.", "Measured on MoO3 (Pnma): refractive index 2.3."], "structure": {"cell": {"a": 8.363, "b": 4.878, "c": 5.328, "beta": 112.34}, "sites": [["Mo", "2a", 0, 0.23, 0], ["Mo", "2a", 0.4989, 0.2696, 0.2446], ["O", "2a", -0.024, 0.5398, 0.1695], ["O", "2a", 0.107, -0.0299, 0.8019], ["O", "2a", 0.2937, 0.39, 0.1203], ["O", "2a", 0.482, 0.0244, 0.9339], ["O", "2a", 0.6026, 0.5064, 1.0299], ["O", "2a", 0.8024, 0.0815, 0.8817]], "relaxed_in": "r²SCAN+rVV10", "starting_structure": "a calculated one from the Materials Project"}, "ground_state": {"method": "r²SCAN+rVV10", "program": "dft", "energy_above_hull_meV_per_atom": 79, "magnetic_order": "none"}, "notes_on_the_results": {"notes": ["Every transition is moved up by 0.83 eV, which makes the least direct gap 2.39 eV, as in HSE06. That is also its band gap.", "The transition across r²SCAN+rVV10's least direct gap, at Γ, is forbidden or nearly so: its Kane energy 2|p|²/m is under 0.01 eV. The first transition at that point whose mean Kane energy is 1 eV or more lies 1.64 eV higher.", "Direct absorption that is under 1 per μm, but can still matter in a thick piece, begins at the least direct gap of 2.39 eV.", "Some polarisation reaches 1 per μm at 3.05 eV, and at 3.47 eV all of them do, a spread of 0.42 eV. The first polarisation lies at 3° from a and the last at 32° from a, 29° apart. In between, the strongest absorption falls back to 1.3 per μm, at 3.36 eV.", "Up to 9 eV, the mean ε₂, smoothed, has a peak of 10 at 4.9 eV.", "The mean index rises by 0.1135 from 656 to 486 nm, for an Abbe number of 13.7, which doesn't count, since the crystal absorbs at or near those wavelengths.", "Sunlight (AM1.5G) offers 7.7 mA/cm² above the band gap of 2.39 eV, of which a film 500 nm thick on a mirror, with no reflection at its front, absorbs 1.9. With only the radiative loss of a perfect absorber with that gap, a film's efficiency would be 3.6%.", "The remaining notes are on the crystal's structure and ground state.", "The crystal's relaxation moved far from the starting structure.", "The crystal lies 79 meV per atom above another structure of this formula, in space group P2_1/c."]}, "run_times": {"this_property": ["HSE06 single point with band energies (16 atoms, 48 k-points, bands at 3 k-points): 31 s on 16 vCPUs (AMD EPYC).", "r²SCAN+rVV10 single point with independent-particle optics, 2 runs (16 atoms, 90 k-points): 51 s (1 k-point for the optics, 43 empty bands) and 11 min (66 empty bands) on 4 vCPUs (AMD EPYC).", "Together these used 57 vCPU-minutes."]}}